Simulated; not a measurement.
{"formula": "Y2MoO3(SeO3)3", "space_group": "P-1", "property": "point defect", "of": {"defect": "F on O's site", "site": ["O", "2i", 0.0816, 0.6001, 0.3816]}, "method": {"name": "r²SCAN supercell at one k-point, searched from several starting structures in PBEsol, corrected for its size, and set against HSE06's band edges", "program": "VASP 6.6.1, with our DFT code for the band edges and the permittivity, and pydefect 0.10.1 for the correction"}, "notes": ["Charges from +1 to −1 were calculated, in a supercell of 108 atoms whose images lie 9.9 Å apart. There, at one mean-value k-point, away from Γ, VASP relaxed twelve defect structures with PBEsol, and then, with r²SCAN, the best at each charge that the defect held. A relaxation stops, often at its first step in the second functional, once it is predicted to gain under 4 meV more in the first or 8 meV in the second, and that gain is counted. One that runs out of steps may have up to 50 meV left. The size correction (after Kumagai and Oba) uses a static permittivity of 9.2 to 13.0 by axis. Of three sites it is on the one that is lowest at a charge of +1, by 0.19 and 0.20 eV in PBEsol. Its other charges were started only there, and on another site its levels may differ. Of the twelve sites that O has, only three were calculated.", "The remaining notes are on the crystal's structure and ground state.", "In a wide-gap oxide of Ti, V, Nb, Ta, Mo or W, the gap in r²SCAN is typically 0 to 15% below the measured edge of absorption, by our tests."], "caution": "Some of these results are doubtful; see the notes after them.", "structure": {"cell": {"a": 6.513, "b": 7.086, "c": 10.783, "alpha": 84.84, "beta": 73.19, "gamma": 86.46}, "sites": [["Y", "2i", 0.2027, 0.1825, 0.1686], ["Y", "2i", 0.2676, 0.3608, 0.4909], ["Mo", "2i", 0.2782, 0.1077, 0.7946], ["Se", "2i", 0.2026, 0.6604, 0.2167], ["Se", "2i", 0.2123, 0.8599, 0.5064], ["Se", "2i", 0.3424, 0.6368, 0.8578], ["O", "2i", 0.0402, 0.1916, 0.393], ["O", "2i", 0.0593, 0.8723, 0.1959], ["O", "2i", 0.0816, 0.6001, 0.3816], ["O", "2i", 0.1, 0.4996, 0.149], ["O", "2i", 0.1775, 0.8287, 0.8208], ["O", "2i", 0.2133, 0.1665, 0.9549], ["O", "2i", 0.2817, 0.0381, 0.5831], ["O", "2i", 0.3062, 0.3255, 0.7011], ["O", "2i", 0.3585, 0.662, 0.5403], ["O", "2i", 0.4269, 0.3453, 0.2706], ["O", "2i", 0.4499, 0.7282, 0.9617], ["O", "2i", 0.4533, 0.9752, 0.2323]], "relaxed_in": "r²SCAN", "starting_structure": "a measured one from the Crystallography Open Database"}, "values": {"host_band_gap_eV": 4.18, "stable_charges": [1, 0, -1], "transition_levels": [{"charges": "+1/0", "above_valence_band_eV": 3.01, "below_conduction_band_eV": 1.17}, {"charges": "0/-1", "above_valence_band_eV": 3.37, "below_conduction_band_eV": 0.81}], "formation_energy_with_fermi_level_at_valence_band_top_eV": {"+1": -1.57, "0": 1.44, "-1": 4.81}, "formation_energy_with_fermi_level_in_mid_gap_eV": 0.52, "growth_for_these_energies": {"favours_the_defect": "most", "chemical_potentials_from_elements_at_0_K_eV": {"F": -2.81, "O": -1.1}, "in_equilibrium_with": ["O₂ gas at 1000 K and 1 bar", "elemental Se", "solid MoO₃ from the Materials Project", "solid YF₃ from the Materials Project"]}, "unpaired_electrons": {"+1": 0, "0": 1, "-1": 0}, "capture_of_a_carrier": {"charge_before": 0, "captures": "hole", "zero_phonon_line_eV": 3.01, "relaxation_energy_eV": 1.36, "mean_phonon_energy_meV": 55, "huang_rhys_factor": 24.8, "classical_barrier_to_nonradiative_capture_eV": 0.5, "emission_peak_if_radiative_eV": 1.65, "emission_width_at_300_K_eV": 0.72}}, "ground_state": {"method": "r²SCAN", "program": "our DFT code", "energy_above_hull_meV_per_atom": 0, "magnetic_order": "none"}, "notes_on_the_results": {"notes": ["Aligned by the mean electrostatic potential, HSE06's valence-band top lies 0.60 eV below r²SCAN's, and its conduction-band bottom 0.36 eV above r²SCAN's, whose gap is 3.22 eV with the supercell's settings. Unless it is said below, a deep level stays put while those edges move, so its depth changes by that edge's shift.", "At a charge of +1, it has 2 Y at 2.25 to 2.34 Å, 2 Se at 2.50 to 2.67 Å and 1 O at 2.66 Å, where O had 2 Se at 1.75 to 2.69 Å, 2 Y at 2.31 to 2.44 Å and 1 O at 2.76 Å. At a charge of 0, with one unpaired electron and 57% of the atoms' spin on one Se, it has 2 Y at 2.18 to 2.24 Å, 1 Se at 2.48 Å and 1 O at 2.48 Å, where O had 1 Se at 1.75 Å and 2 Y at 2.31 to 2.44 Å, and lies 0.4 Å off the site. At a charge of −1, it has 2 Y at 2.19 to 2.23 Å, 2 O at 2.57 to 2.66 Å and 1 Se at 2.62 Å, where O had 2 Se at 1.75 to 2.69 Å, 2 Y at 2.31 to 2.44 Å and 2 O at 2.76 to 2.85 Å (of which 1 Se is now 2.90 Å away), and lies 0.3 Å off the site, and one Se atom has moved 1.0 Å away from the defect's site.", "At a charge of 0 the defect can capture a hole from the valence-band top, which frees 3.01 eV. The atoms then move, by 4.1 amu^½ Å in mass-weighted distance, and give 1.36 eV to phonons, so the emission peaks at 1.65 eV. Of that relaxation, 0.27 eV is the correction for the cell's size, mostly for the ions' polarisation beyond it. The motion and its forces are only those within the cell. By the forces that set off that motion, the phonons' mean energy is 55 meV, and so the Huang–Rhys factor is 25. That makes the band 0.64 eV wide at half its height in the cold, and 0.72 eV at 300 K. The two states' parabolas cross 0.50 eV up, which is the classical barrier to capture without light. Any error in HSE06's gap passes into these energies. Stiff modes rule the phonons' mean energy, so the Huang–Rhys factor is a lower bound. The hole is taken from its band's edge, though by this method it first traps itself in this crystal, by 0.62 eV, which would lower the zero-phonon line by as much. In our tests in GaN, this method's emission peaks were 0.15 to 0.9 eV too low.", "F₂ and O₂ are taken as no richer than at 1000 K and 1 bar, and all else is at 0 K. With the Fermi level less than 1.57 eV above the valence-band top its energy is below zero, so it would form until it had pushed the Fermi level back.", "By this method, the last electron at a charge of −1 is bound hardly more deeply, if at all, than one that traps itself in the perfect crystal, which gains 0.72 eV with its self-interaction avoided. So it may belong or pass to the host, and that charge may not be stable. Only the nearest neighbours are listed, so longer bonds may be left out. In such a compound of Mo, HSE06's gap may be too wide as well as too narrow, and the levels' depths err with it. The edges' error also passes into the formation energies of charged states, and of those with a shallow or localised carrier."], "on_the_method": {"known_error": "Twenty donors' levels were 0.15 eV from measured ones on average, but the seven deeper than 0.1 eV were 0.4 off and the worst 1.4; formation energies were 0.5 eV off for Schottky and Frenkel pairs, nearly all in halides, and a like calculation of neutral oxygen vacancies was 0.8 eV off."}}, "run_times": {"this_property": ["Our DFT code, r²SCAN single point (36 atoms, 24 k-points): 10 s on 16 vCPUs (AMD EPYC).", "Our DFT code, HSE06 single point with band energies (36 atoms, 12 k-points, bands at 3 k-points): 4.8 min on 16 vCPUs (AMD EPYC).", "Our DFT code, r²SCAN single point with band energies (36 atoms, 48 k-points, bands at 4 k-points): 17 s on 16 vCPUs (AMD EPYC).", "Our DFT code, r²SCAN DFPT Γ-point phonons, permittivity and Born charges with their ground state (36 atoms, 24 k-points, further k-points of its own for the field's response): 2.1 min on 16 vCPUs (AMD EPYC).", "pydefect, finite-size charge corrections, 13 runs: 2 to 3 s each on 4 vCPUs (AMD EPYC), summing to 33 s.", "Its runs, timed or not, include those on the perfect crystal, and any on an element, but not those behind its hull of competing phases."]}}